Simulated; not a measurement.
{"formula": "LaCrTeO6", "space_group": "P-31c", "property": "altermagnetism and spin splitting", "method": {"name": "r²SCAN+U (U = 1 eV on Cr)", "program": "dft", "known_error": "Its classing of a given order agreed with a second analysis for all 137 antiferromagnets in our tests, so it is as sure as the calculated order and structure."}, "notes": ["These values belong to the calculated collinear order, which may well not be the real one, and another order would have others.", "The values leave out spin–orbit coupling.", "The remaining notes are on the crystal's structure and ground state.", "In our tests on oxides, the gap in r²SCAN with a U missed measured ones by 0.5 eV on average, and was about as often too wide as too narrow.", "r²SCAN+U can choose the wrong magnetic order, or give one to a crystal that really has none."], "values": {"is_altermagnet": false, "largest_spin_moment_within_a_sphere_μB": 2.43}, "structure": {"cell": {"a": 5.173, "c": 10.421}, "sites": [["La", "2b", 0, 0, 0], ["Cr", "2c", "1/3", "2/3", 0.25], ["Te", "2d", "2/3", "1/3", 0.25], ["O", "12i", 0.0089, 0.3757, 0.6462]], "relaxed_in": "r²SCAN+U (U = 1 eV on Cr)", "starting_structure": "a calculated one from the Materials Project"}, "ground_state": {"method": "r²SCAN+U", "program": "dft", "energy_above_hull_meV_per_atom": 0, "magnetic_order": "antiferromagnetic"}, "notes_on_the_results": {"notes": ["In the calculated order, spins are opposed in 2/3 of the Cr–Cr pairs at 5.17 Å and in half at 6.01 Å. The real crystal's pattern can be another.", "It isn't an altermagnet, since a translation takes one spin's atoms to the other's, which makes the two spins' bands the same at every k-point. None of the orders that were searched is one."]}}